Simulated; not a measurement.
{"formula": "Ba2Ag2F7", "space_group": "C2/m", "property": "phonon spectrum", "method": {"name": "harmonic phonons by finite displacements in r²SCAN", "program": "Our DFT code for the forces and phonopy 4.13 for the interpolation, with our own scripts for the force constants and sums", "known_error": "In our tests of r²SCAN, 11 of 136 crystals with a measured structure had an imaginary mode, and in 7 crystals whose lowest mode was at 20i to 73i cm⁻¹, VASP's lay within 9 cm⁻¹ of it."}, "notes": ["The force constants are from frozen waves at 6 distinct wavevectors, on a superlattice that is at least 10 Å across.", "The LO–TO splitting is from Born charges and ε∞ found by perturbation theory in our DFT code with PBEsol+U, on the crystal as relaxed in PBEsol+U, with a U of 5 eV on Ag, so the longitudinal modes and the highest frequency are less sure than the rest.", "The optical frequencies at Γ are without the shift of the longitudinal modes.", "The zone's boundary is listed only where a wave doubles the cell.", "The dispersion's lines are in the reciprocal axes of the conventional cell, and run from Γ up to the wave that doubles the primitive cell. A point with * is interpolated, which is least sure for the lowest branches, and can make a real mode imaginary. At ζ = 0 the longitudinal modes have their shift for that direction. A mode with * that lies below the lowest calculated one may be the interpolation's own error.", "A negative frequency is an imaginary one.", "Wavevectors q are in the reciprocal axes of the conventional cell.", "The remaining notes are on the crystal's structure and ground state.", "r²SCAN can choose the wrong magnetic order, or give one to a crystal that really has none."], "caution": "Some of these results are doubtful; see the notes after them.", "values": {"has_imaginary_modes": true, "most_imaginary_frequency_cm-1": -39, "most_imaginary_at": "q = (0, 0, 1/2)", "highest_frequency_cm-1": 405, "optical_frequencies_at_gamma_cm-1": [8, 41, 66, 71, 73, 80, 94, 105, 106, 112, 115, 140, 162, 166, 166, 171, 186, 199, 210, 211, 230, 235, 240, 258, 286, 306, 308, 330, 338, 360], "highest_longitudinal_frequency_at_gamma_cm-1": 405, "frequencies_at_zone_boundary_cm-1": {"q = (1, 0, 0)": [-39, -21, 52, 58, 68, 73, 74, 81, 88, 100, 106, 115, 123, 131, 143, 144, 157, 158, 174, 188, 201, 231, 232, 234, 245, 257, 283, 289, 305, 306, 319, 358, 361], "q = (0, 0, 1/2)": [-39, 28, 38, 55, 58, 72, 75, 80, 81, 86, 103, 122, 127, 132, 141, 151, 155, 190, 193, 199, 216, 222, 231, 236, 247, 249, 270, 277, 293, 308, 310, 372, 374], "q = (1/2, 1/2, 1/2)": [-25, 8, 36, 49, 51, 66, 67, 72, 91, 103, 104, 120, 123, 129, 140, 152, 153, 180, 191, 204, 216, 223, 238, 248, 252, 262, 262, 267, 281, 309, 322, 356, 366], "q = (1, 0, 1/2)": [-24, 22, 25, 47, 55, 66, 69, 70, 74, 89, 95, 106, 134, 135, 159, 164, 175, 187, 192, 193, 217, 223, 228, 235, 240, 252, 260, 287, 302, 322, 324, 326, 365], "q = (1/2, 1/2, 0)": [12, 31, 50, 56, 58, 71, 75, 79, 85, 99, 99, 115, 122, 130, 132, 140, 146, 154, 178, 197, 205, 218, 228, 237, 249, 252, 256, 281, 317, 336, 337, 353, 355]}, "dispersion_cm-1": {"(ζ, 0, 0)": {"ζ = 0": [0, 0, 0, 8, 66, 71, 73, 74, 81, 94, 105, 106, 115, 121, 140, 162, 166, 167, 171, 196, 199, 210, 211, 230, 235, 246, 258, 306, 308, 330, 338, 360, 360], "ζ = 1/2*": [-29, 29, 40, 45, 57, 61, 65, 77, 93, 97, 104, 106, 118, 132, 138, 144, 156, 164, 168, 176, 192, 214, 222, 232, 236, 250, 258, 292, 294, 320, 327, 352, 371], "ζ = 1": [-39, -21, 52, 58, 68, 73, 74, 81, 88, 100, 106, 115, 123, 131, 143, 144, 157, 158, 174, 188, 201, 231, 232, 234, 245, 257, 283, 289, 305, 306, 319, 358, 361]}, "(0, ζ, 0)": {"ζ = 0": [0, 0, 0, 8, 41, 66, 71, 75, 79, 94, 106, 107, 112, 115, 140, 162, 166, 166, 171, 186, 201, 211, 226, 235, 240, 258, 286, 306, 308, 330, 338, 360, 405], "ζ = 1/2*": [-32, -16, 40, 57, 65, 73, 76, 80, 84, 87, 110, 111, 116, 129, 135, 146, 147, 156, 176, 199, 206, 215, 227, 247, 250, 258, 282, 302, 314, 322, 351, 355, 366], "ζ = 3/4*": [-44, 14, 41, 60, 69, 73, 79, 83, 85, 102, 109, 113, 117, 130, 137, 140, 150, 154, 181, 193, 218, 220, 222, 244, 247, 263, 273, 295, 310, 314, 334, 356, 359], "ζ = 1": [-39, -21, 52, 58, 68, 73, 74, 81, 88, 100, 106, 115, 123, 131, 143, 144, 157, 158, 174, 188, 201, 231, 232, 234, 245, 257, 283, 289, 305, 306, 319, 358, 361]}, "(0, 0, ζ)": {"ζ = 0": [0, 0, 0, 8, 43, 66, 71, 73, 86, 94, 105, 106, 114, 115, 162, 162, 166, 171, 186, 199, 210, 211, 213, 230, 235, 243, 258, 306, 308, 309, 330, 360, 377], "ζ = 1/4*": [-20, 30, 32, 38, 48, 56, 76, 82, 85, 92, 104, 107, 114, 128, 154, 158, 161, 181, 188, 205, 213, 213, 220, 232, 239, 242, 263, 294, 304, 307, 322, 365, 377], "ζ = 1/2": [-39, 28, 38, 55, 58, 72, 75, 80, 81, 86, 103, 122, 127, 132, 141, 151, 155, 190, 193, 199, 216, 222, 231, 236, 247, 249, 270, 277, 293, 308, 310, 372, 374]}}, "density_of_states": {"bin_width_cm-1": 20, "percent_of_modes": [1, 3, 7, 8, 7, 7, 6, 7, 4, 4, 6, 7, 7, 4, 4, 4, 4, 3, 3, 0], "percent_imaginary": 3.6}, "mean_frequency_cm-1": null, "zero_point_energy_meV_per_atom": null, "vibrational_entropy_J_per_K_mol_atoms": null, "isochoric_heat_capacity_J_per_K_mol_atoms": null}, "structure": {"cell": {"a": 8.123, "b": 8.513, "c": 5.497, "beta": 97.59}, "sites": [["Ag", "4g", 0, 0.2642, 0], ["Ba", "4i", 0.2408, 0, 0.4201], ["F", "2a", 0, 0, 0], ["F", "4i", 0.4817, 0, 0.7593], ["F", "8j", 0.1722, 0.2224, 0.7292]], "relaxed_in": "r²SCAN", "starting_structure": "a calculated one from the Alexandria database"}, "ground_state": {"method": "r²SCAN", "program": "our DFT code", "energy_above_hull_meV_per_atom": 106, "magnetic_order": "ferromagnetic", "kind_of_order_is_decided_in_this_method": false}, "notes_on_the_results": {"notes": ["There are imaginary modes at 4 of the 6 wavevectors that were calculated. The lowest calculated mode is 39i cm⁻¹ at q = (0, 0, 1/2). It has 94% of its kinetic energy on F. F moves furthest. So the crystal would distort at 0 K, unless zero-point motion prevents it. Heat can make such a structure stable, which harmonic phonons can't show.", "The sums over the modes don't count as values, since they need every mode to be real. With every imaginary mode, which is 3.6% of all, taken as a real one of the same size, the sums over the zone give a mean frequency of 172 cm⁻¹, a zero-point energy of 31.9 meV per atom, and at 298 K an entropy of 36.4 and a heat capacity of 23.2 J/(K·mol of atoms).", "The forces are those of its calculated ferromagnetic order at 0 K.", "The remaining notes are on the crystal's structure and ground state.", "The magnetic order is undecided, since the lowest states are too close to rank with confidence.", "The gap depends on the order: in r²SCAN and on the same k-points, another state, with opposed spins and no net moment, has a gap that is 0.05 eV wider.", "Without a U, the gap in r²SCAN of a compound with moments on an open d shell can be several times too narrow."]}, "run_times": {"this_property": ["Our DFT code, r²SCAN single point, 92 runs (spin-polarised): from 21 s (11 atoms, 360 k-points) to 3.7 min (22 atoms, 180 k-points) on 16 vCPUs, summing to 2.2 h.", "Our DFT code, PBEsol+U single point, 5 runs (11 atoms, spin-polarised): from 7 s (30 k-points, light settings) to 37 s (240 k-points) on 4 vCPUs (Intel Xeon), summing to 75 s.", "Our DFT code, PBEsol+U single point (11 atoms, 256 k-points, spin-polarised): 6 s on 16 vCPUs (AMD EPYC).", "Our DFT code, PBEsol+U search for the lowest filling of the orbitals, 2 runs (11 atoms, 18 k-points, spin-polarised, light settings): 10 to 75 s each on 4 vCPUs (Intel Xeon).", "Our DFT code, PBEsol+U relaxation (11 atoms, 96 k-points, spin-polarised, 6 steps): 11 s on 16 vCPUs (Intel Xeon).", "Our DFT code, PBEsol+U single point with band energies, 3 runs (11 atoms, 240 k-points, spin-polarised): from 6 s (bands at 10 k-points) to 27 s (bands at 205 k-points) on 16 vCPUs, summing to 47 s.", "Our DFT code, PBEsol+U DFPT permittivity and Born charges with their ground state (11 atoms, 240 k-points, further k-points of its own for the field's response, spin-polarised): 40 s on 16 vCPUs (AMD EPYC).", "phonopy, phonon spectrum and thermal properties from given force constants (11 atoms): 3 s on 4 vCPUs (AMD EPYC).", "phonopy, phonon density of states from given force constants (11 atoms): 2 s on 4 vCPUs (AMD EPYC).", "phonopy, phonon dispersion from given force constants (11 atoms): 1 s on 4 vCPUs (AMD EPYC).", "Together these used 36 vCPU-hours."]}}